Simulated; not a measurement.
{"formula": "LaS2", "space_group": "P2_1/c", "property": "phonon spectrum", "method": {"name": "harmonic phonons by finite displacements in r²SCAN", "program": "The DFT code for the forces and phonopy 4.13 for the interpolation, with our own scripts for the force constants and sums", "known_error": "In our tests of r²SCAN on insulators without moments, the highest optical frequency at Γ, without any longitudinal shift, was typically 1.3% from the measured one (91 crystals) and the entropy at 298 K 1.2% (62), with nine in ten within about 6 and 4%, but one soft polar mode was 30% too low."}, "notes": ["The force constants are from frozen waves at 10 distinct wavevectors, on a superlattice that is at least 16 Å across.", "The LO–TO splitting is from Born charges and ε∞ found by perturbation theory with r²SCAN.", "The sums over the modes are given whether or not the crystal survives to each temperature, and leave out anharmonicity and thermal expansion.", "An instability between the calculated wavevectors could be missed, as could a weak one to a uniform strain.", "The Debye temperature is that of a Debye spectrum with the same mean frequency, and can lie far from the usual one, which rests on the sound waves.", "The dispersion's lines are in the reciprocal axes of the conventional cell, and run from Γ up to the wave that doubles the primitive cell. A point with * is interpolated, which is least sure for the lowest branches, and can make a real mode imaginary. At ζ = 0 the longitudinal modes have their shift for that direction.", "Wavevectors q are in the reciprocal axes of the conventional cell."], "structure": {"cell": {"a": 8.215, "b": 4.15, "c": 8.227, "beta": 90.09}, "sites": [["La", "4e", 0.2232, 0.2081, 0.3695], ["S", "4e", 0.1347, 0.7351, 0.1261], ["S", "4e", 0.4973, 0.65, 0.3954]], "relaxed_in": "r²SCAN", "starting_structure": "a calculated one from the Materials Project"}, "values": {"has_imaginary_modes": false, "highest_frequency_cm-1": 421, "optical_frequencies_at_gamma_cm-1": [68, 72, 79, 82, 84, 104, 119, 124, 133, 146, 150, 151, 154, 155, 163, 169, 191, 197, 205, 214, 224, 235, 237, 244, 248, 251, 261, 264, 282, 285, 294, 408, 421], "frequencies_at_zone_boundary_cm-1": {"q = (1/2, 0, 0)": [48, 48, 52, 52, 77, 77, 82, 92, 101, 111, 119, 119, 136, 152, 152, 154, 163, 164, 167, 179, 209, 214, 231, 232, 237, 248, 249, 253, 267, 271, 279, 283, 286, 288, 408, 421], "q = (0, 0, 1/2)": [50, 50, 54, 54, 76, 76, 97, 97, 118, 118, 132, 132, 134, 134, 150, 150, 158, 158, 186, 186, 201, 201, 226, 226, 230, 230, 252, 252, 267, 267, 280, 280, 294, 294, 413, 413], "q = (1/2, 0, 1/2)": [60, 60, 63, 63, 80, 80, 93, 93, 117, 117, 126, 126, 132, 132, 150, 150, 155, 155, 174, 174, 212, 212, 222, 222, 241, 241, 251, 251, 271, 271, 284, 284, 287, 287, 413, 413], "q = (1/2, 1/2, 0)": [74, 74, 88, 88, 89, 89, 105, 105, 119, 119, 128, 128, 151, 151, 155, 155, 162, 162, 193, 193, 198, 198, 220, 220, 229, 229, 234, 234, 245, 245, 273, 273, 288, 288, 409, 409], "q = (0, 1/2, 0)": [76, 76, 85, 85, 96, 96, 106, 106, 122, 122, 129, 129, 140, 140, 153, 153, 173, 173, 187, 187, 195, 195, 220, 220, 229, 229, 232, 232, 243, 243, 274, 274, 291, 291, 409, 409], "q = (1/2, 1/2, 1/2)": [77, 77, 86, 86, 91, 91, 104, 104, 121, 121, 130, 130, 150, 150, 160, 160, 161, 161, 188, 188, 200, 200, 222, 222, 224, 224, 231, 231, 262, 262, 264, 264, 284, 284, 410, 410], "q = (0, 1/2, 1/2)": [82, 82, 88, 88, 97, 97, 101, 101, 122, 122, 135, 135, 138, 138, 150, 150, 172, 172, 185, 185, 200, 200, 221, 221, 224, 224, 232, 232, 253, 253, 275, 275, 282, 282, 410, 410]}, "dispersion_cm-1": {"(ζ, 0, 0)": {"ζ = 0": [0, 0, 0, 68, 72, 80, 82, 84, 104, 120, 124, 139, 146, 151, 152, 154, 155, 163, 169, 191, 205, 214, 224, 235, 237, 244, 249, 251, 260, 264, 282, 285, 288, 294, 408, 421], "ζ = 1/4*": [27, 27, 53, 63, 67, 78, 82, 84, 96, 120, 122, 138, 141, 149, 152, 153, 160, 163, 167, 184, 208, 215, 227, 232, 237, 247, 248, 252, 265, 266, 281, 283, 288, 291, 408, 421], "ζ = 1/2": [48, 48, 52, 52, 77, 77, 82, 92, 101, 111, 119, 119, 136, 152, 152, 154, 163, 164, 167, 179, 209, 214, 231, 232, 237, 248, 249, 253, 267, 271, 279, 283, 286, 288, 408, 421]}, "(0, ζ, 0)": {"ζ = 0": [0, 0, 0, 68, 72, 79, 82, 86, 104, 119, 129, 133, 151, 151, 152, 155, 163, 167, 177, 191, 197, 210, 214, 235, 237, 244, 249, 251, 261, 264, 266, 285, 294, 298, 408, 421], "ζ = 1/4*": [51, 55, 76, 85, 88, 90, 95, 100, 120, 124, 127, 137, 138, 140, 147, 153, 160, 168, 183, 185, 196, 206, 217, 227, 231, 235, 241, 243, 249, 257, 267, 282, 291, 296, 406, 419], "ζ = 1/2": [76, 76, 85, 85, 96, 96, 106, 106, 122, 122, 129, 129, 140, 140, 153, 153, 173, 173, 187, 187, 195, 195, 220, 220, 229, 229, 232, 232, 243, 243, 274, 274, 291, 291, 409, 409]}, "(0, 0, ζ)": {"ζ = 0": [0, 0, 0, 68, 72, 79, 82, 84, 104, 124, 126, 134, 146, 151, 154, 155, 163, 169, 180, 191, 199, 205, 214, 224, 237, 244, 249, 251, 261, 264, 282, 284, 285, 294, 408, 421], "ζ = 1/4*": [26, 30, 49, 67, 70, 77, 81, 90, 108, 125, 132, 135, 139, 145, 149, 151, 161, 164, 182, 189, 200, 203, 218, 226, 234, 238, 249, 252, 264, 267, 280, 282, 291, 295, 410, 419], "ζ = 1/2": [50, 50, 54, 54, 76, 76, 97, 97, 118, 118, 132, 132, 134, 134, 150, 150, 158, 158, 186, 186, 201, 201, 226, 226, 230, 230, 252, 252, 267, 267, 280, 280, 294, 294, 413, 413]}}, "density_of_states": {"bin_width_cm-1": 25, "percent_of_modes": [0, 1, 6, 13, 9, 12, 10, 7, 8, 13, 8, 8, 0, 0, 0, 0, 6]}, "mean_frequency_cm-1": 186, "mean_frequency_by_element_cm-1": {"La": 111, "S": 223}, "debye_temperature_of_the_mean_frequency_K": 356, "widest_gap_cm-1": 107, "branch_groups": [{"branches": 34, "range_cm-1": [0, 298], "kinetic_energy_percent": {"S": 65, "La": 35}}, {"branches": 2, "range_cm-1": [405, 421], "kinetic_energy_percent": {"S": 100}}], "zero_point_energy_meV_per_atom": 34.5, "vibrational_free_energy_meV_per_atom": {"50 K": 34, "100 K": 31, "200 K": 13, "298 K": -15, "600 K": -143, "1000 K": -372}, "vibrational_entropy_J_per_K_mol_atoms": {"50 K": 3.0, "100 K": 10.2, "200 K": 22.8, "298 K": 31.7, "600 K": 48.4, "1000 K": 61.0}, "isochoric_heat_capacity_J_per_K_mol_atoms": {"50 K": 6.4, "100 K": 14.6, "200 K": 21.2, "298 K": 23.1, "600 K": 24.4, "1000 K": 24.8}, "isochoric_specific_heat_at_298_K_J_per_g_K": 0.341, "mean_on_site_force_constant_N_per_m": {"La": 119, "S": 106}, "rms_displacement_along_one_axis_at_298_K_Å": {"La": 0.083, "S": 0.092}, "rms_displacement_along_one_axis_at_0_K_Å": {"La": 0.036, "S": 0.053}, "rms_displacement_by_axis_at_298_K_Å": {"La": {"a": 0.086, "b": 0.083, "c": 0.081}, "S": {"a": 0.088, "b": 0.097, "c": 0.092}}}, "ground_state": {"method": "r²SCAN", "program": "dft", "energy_above_hull_meV_per_atom": 0, "magnetic_order": "none"}, "notes_on_the_results": {"notes": ["The optical frequencies at Γ are without the shift of the longitudinal modes, which takes none above the highest.", "The zone's boundary is listed only where a wave doubles the cell. The softest mode there has 83% of its kinetic energy on La and 17% on S, and moves the atoms mostly along b. La moves furthest.", "The remaining notes are on the crystal's structure and ground state.", "At its size, the gap in r²SCAN is typically 20 to 40% too narrow, by our tests, and can be under half the real one."]}, "run_times": {"this_property": ["r²SCAN single point, 118 runs: from 15 s (12 atoms, 256 k-points) to 3.2 min (48 atoms, 64 k-points) on 16 vCPUs, summing to 2.8 h.", "r²SCAN DFPT permittivity and Born charges with their ground state (12 atoms, 80 k-points, further k-points of its own for the field's response): 68 s on 16 vCPUs (AMD EPYC).", "phonopy, phonon spectrum and thermal properties from given force constants (12 atoms): 3 s on 4 vCPUs (AMD EPYC).", "phonopy, phonon density of states from given force constants (12 atoms): 2 s on 4 vCPUs (AMD EPYC).", "phonopy, phonon dispersion from given force constants (12 atoms): 1 s on 4 vCPUs (AMD EPYC).", "Together these used 44 vCPU-hours."]}}